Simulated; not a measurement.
{"subject": "GaP with Si on 3.12% of the Ga sites (7.7×10²⁰ cm⁻³)", "series": ["Dopants on 3.12% of the Ga sites of GaP (7.7×10²⁰ cm⁻³)", "Si on Ga in GaP"], "host": {"name": "GaP", "space_group": "F-43m", "conventional_vectors_ang": {"a": [5.452, 0.0, 0.0], "b": [0.0, 5.452, 0.0], "c": [0.0, 0.0, 5.452]}, "about": "Its lattice was relaxed beforehand in our DFT code, with r²SCAN.", "conduction_edge_at": "0.86 of the way from Γ to X", "valence_edge_at": "Γ"}, "cell": {"about": "One neutral dopant in a periodic cell with the undoped lattice, so the dopants form an ordered array, all of them substitutional, with no pairs, clusters or compensating defects. It doesn't show whether so much can be dissolved, or how much of it would be active in a real sample. In particular, one neutral dopant can't form a negative DX centre by taking another's electron.", "formula": "Ga31P32Si", "nearest_dopants_apart_ang": 10.9, "vectors_ang": [[10.904, 0.0, 0.0], [0.0, 10.904, 0.0], [0.0, 0.0, 10.904]]}, "structure": {"method": "r²SCAN in VASP 6.6.1 (our patched build), on a k-mesh of 3×3×3, through Γ, with our own optimiser. PBEsol first relaxed 6 starts with no symmetry in a cell of 64 atoms: the dopant on its site, with its neighbours moved out or in, with a bond broken in either of two ways, and shaken. r²SCAN then relaxed the lowest few there, each with the symmetry that it nearly had, and the best once more with no symmetry and a bond stretched. A form with less symmetry is taken only if it's lower by about 0.03 eV. In r²SCAN, a dopant whose valence differs from the replaced atom's began with a moment, and unless one is given lost it, or was lower without it. A hybrid's own relaxation, which wasn't run, might trap a carrier that this leaves free.", "site": "Ga site, beside 4 P", "point_group": "-43m", "keeps_the_site's_symmetry": true, "dopant's_move_ang": 0.0, "bonds_ang": ["P 2.286", "P 2.286", "P 2.286", "P 2.286"], "the_replaced_atom's_bonds_ang": ["P 2.361", "P 2.361", "P 2.361", "P 2.361"], "atoms_near_the_dopant_ang": ["Si 0.000 0.000 0.000", "P -1.320 -1.320 1.320", "P -1.320 1.320 -1.320", "P 1.320 -1.320 -1.320", "P 1.320 1.320 1.320", "Ga -0.023 2.723 2.723", "Ga 0.023 2.723 -2.723", "Ga 0.023 -2.723 2.723", "Ga -0.023 -2.723 -2.723", "Ga 2.723 -0.023 2.723", "Ga 2.723 0.023 -2.723", "Ga 2.723 2.723 -0.023", "Ga 2.723 -2.723 0.023", "Ga -2.723 0.023 2.723", "Ga -2.723 -0.023 -2.723", "Ga -2.723 2.723 0.023", "Ga -2.723 -2.723 -0.023"]}, "lattice_strain": {"method": "r²SCAN in VASP 6.6.1 (our patched build): the doped cell's stress, less the undoped cell's and corrected for the plane waves' cutoff and the forces left on its atoms, over the host's stiffness. This is the strain that would free the cell, to first order, averaged over the dopant's orientations. It includes the free carriers' own effect. The bands below are at the undoped lattice, and the gap's further change is the undoped host's under this strain, in r²SCAN.", "known_error": "Against measured lattices, for 17 dopants in Si, Ge, diamond, GaAs, GaSb and two oxides, the median error in the strain over the dopants' density was 0.25 Å³, or 9%, with every sign right, which passed our check. In those oxides, Nb's in SrTiO₃ was 1% too large, and Sn's in In₂O₃ 37% too small. It has no layered host. ", "mean_linear_strain_percent": -0.128, "linear_strain_over_the_dopants'_density_ang3": -1.66, "gap's_further_change_eV": -0.006}, "bands": {"method": "Each method is a self-consistent run in VASP 6.6.1 (our patched build) on the structure above, with a Gaussian smearing of 0.08 eV and no spin–orbit coupling. Our own script unfolds its orbitals by projecting them on the host's Bloch states. A doped cell's band edge is where most of the weight of the host's edge state has gone, so the dopant's own states may lie in the gap beyond it. Where the dopant splits degenerate states, an edge or valley is the mean of those that fold onto one k-point of the cell. Changes are from the same cell with no dopant, and an edge's own shift is against the mean potential at the cores of the host's atoms beyond the dopant's neighbours. A share on an atom is that of the weight within all the atoms' spheres. Carriers count as free where over half of their orbital (or 35%, if that gives a whole number of them) lies on the host's few states nearest the edge, or nearly all on its nearest dozen, and the edge itself holds some. Two filled orbitals that share one such state evenly count as one. The plane waves reach 430 eV, with the PAW files Ga_d_GW, P_GW and Si_GW. The undoped host's Fermi surface for that many carriers comes from fine k-meshes of its primitive cell, in the same method, at 0 K, and gives the rigid bands' values. The unfolded band's shift and slope at 4 pairs of k-points then give the values with the dopant, and those with the same carriers in a uniform background in its place. Those points lie away from the array's Bragg planes, on HSE06's surface for the nearest of 0.5, 1, 2 or 3 carriers in the cell. An ordered array also slows an orbital just by mixing in the host's states that it folds nearby, as a random alloy wouldn't. So the slope is divided by that which the same mixture of up to 14 of the nearest would have in the rigid bands. The Fermi level and the edges keep the array's repulsion between those states, except among nearly level ones, whose mean is taken. The optical mass is ne²/ε₀ωp², with ωp unscreened, so a measured plasma edge lies lower by about √ε∞. It has no enhancement by phonons. None of these functionals has the carriers' dynamical screening, which narrows a real doped crystal's gap, and only the hybrid has part of their exchange.", "known_error": "The masses missed our check against measured plasma energies: for 10 pairs of host and dopant, HSE06's median error was 32%, and the meta-GGAs' 19 to 34%. In HSE06, Mo in In₂O₃ got no mass, and counts as a miss. P in Ge was within 1%, Sn in In₂O₃ about 10% too light, C in GaAs 45% too heavy, and Nb in SrTiO₃ 65% too light. Two labs' masses for Al in ZnO themselves differ by a factor of 1.8. The rise of the absorption edge, or of the Fermi level over the valence edge, missed our check: for 10 donors in oxides and GaN, HSE06's was always above the measured one, by a median of 0.24 eV, or 82%, and the meta-GGAs' by 0.23 to 0.29 eV. It had the right order in 39 of the 41 pairs of one lab's samples that differ by over 0.05 eV. The gap's narrowing by carriers missed our check: for Si in β-Ga₂O₃ and Zn in GaAs, HSE06 gave only about 12% of that inferred from measurements, and the meta-GGAs about 5%. In our tests on F in ZnO and Al in Si, a cutoff of 620 eV with finer grids moved the meta-GGAs' change of gap, Fermi level and mass by at most 1%. For Al in 54 atoms of Si, a finer k-mesh moved HSE06's by 3%, 1% and under 1%. The array's shape matters. For 147 dopants in two shapes of cell, scaled to one concentration, r²SCAN's change of gap differed by a median of 0.012 eV (28% of it), and for one in ten by over 0.04 eV, or more than its own size. Between two shapes of cell, for 120 donors and acceptors in r²SCAN, the dopant's effect on the Fermi level differed by a median of 0.006 eV (2% of its depth), and for one in ten by over 0.04 eV (9%). Its effect on the mass differed by under 4% of the mass for nine in ten. ", "HSE06, a screened hybrid": {"k_mesh": "2×2×2, shifted off Γ", "spin": "It was run without spin.", "outcome": "Each dopant gives 1 free electron to the host's conduction band, or 7.7×10²⁰ cm⁻³.", "undoped_gap_eV": 2.262, "gap_change_eV": -0.063, "conduction_edge": {"shift_eV": -0.117, "weight_kept_percent": 91, "on_the_dopant_percent": 4.5}, "valence_edge": {"shift_eV": -0.054, "weight_kept_percent": 99, "on_the_dopant_percent": 0.4}, "next_valleys": [{"band": "conduction", "at": "L", "from_the_edge_when_undoped_eV": 0.24, "change_eV": 0.033}, {"band": "conduction", "at": "Γ", "from_the_edge_when_undoped_eV": 0.508, "change_eV": 0.068}], "free_electrons": {"with_the_dopant": {"fermi_level_above_the_conduction_edge_eV": 0.224, "fermi_level_above_the_valence_edge_eV": 2.423, "optical_mass_in_electron_masses": 0.435, "unscreened_plasma_energy_eV": 1.56}, "undoped_in_a_uniform_background": {"gap_change_eV": -0.03, "fermi_level_above_the_conduction_edge_eV": 0.232, "optical_mass_in_electron_masses": 0.415, "unscreened_plasma_energy_eV": 1.6}, "undoped_with_rigid_bands": {"fermi_level_above_the_conduction_edge_eV": 0.228, "optical_mass_in_electron_masses": 0.418, "unscreened_plasma_energy_eV": 1.59, "states_at_the_fermi_level_per_eV_cm3": 5.3e+21}}, "band_at_the_fermi_surface": {"slope_over_the_undoped_band's": 0.96, "at_each_pair_of_k_points": [1.03, 0.92, 0.95, 0.96], "with_only_the_seven_nearest_put_down_to_the_array": 0.95, "with_the_array's_own_slowing": 0.9, "weight_kept_percent": 84, "on_the_dopant_percent": 5.1, "mostly_in_its_shell": "p", "on_the_replaced_atom_when_undoped_percent": 1.9}}, "r²SCAN, a meta-GGA": {"k_mesh": "6×6×6, shifted off Γ", "spin": "It was run without spin.", "outcome": "Each dopant gives 1 free electron to the host's conduction band, or 7.7×10²⁰ cm⁻³.", "undoped_gap_eV": 1.85, "gap_change_eV": -0.053, "conduction_edge": {"shift_eV": -0.109, "weight_kept_percent": 89, "on_the_dopant_percent": 4.7}, "valence_edge": {"shift_eV": -0.056, "weight_kept_percent": 98, "on_the_dopant_percent": 0.3}, "next_valleys": [{"band": "conduction", "at": "L", "from_the_edge_when_undoped_eV": 0.184, "change_eV": 0.043}, {"band": "conduction", "at": "Γ", "from_the_edge_when_undoped_eV": 0.486, "change_eV": 0.062}], "free_electrons": {"with_the_dopant": {"fermi_level_above_the_conduction_edge_eV": 0.208, "fermi_level_above_the_valence_edge_eV": 2.004, "optical_mass_in_electron_masses": 0.438, "unscreened_plasma_energy_eV": 1.56}, "undoped_in_a_uniform_background": {"gap_change_eV": -0.009, "fermi_level_above_the_conduction_edge_eV": 0.216, "optical_mass_in_electron_masses": 0.417, "unscreened_plasma_energy_eV": 1.6}, "undoped_with_rigid_bands": {"fermi_level_above_the_conduction_edge_eV": 0.215, "optical_mass_in_electron_masses": 0.417, "unscreened_plasma_energy_eV": 1.6, "states_at_the_fermi_level_per_eV_cm3": 6.6e+21}, "rigid_bands'_change_with_spin_orbit_coupling": {"fermi_level's_depth_eV": 0.0, "optical_mass_percent": 0}}, "band_at_the_fermi_surface": {"slope_over_the_undoped_band's": 0.95, "at_each_pair_of_k_points": [1.04, 0.91, 0.94, 0.96], "with_only_the_seven_nearest_put_down_to_the_array": 0.94, "with_the_array's_own_slowing": 0.88, "weight_kept_percent": 82, "on_the_dopant_percent": 5.1, "mostly_in_its_shell": "p", "on_the_replaced_atom_when_undoped_percent": 1.9}}, "TASK, a meta-GGA made for band gaps": {"k_mesh": "6×6×6, shifted off Γ", "spin": "It was run without spin.", "outcome": "Each dopant gives 1 free electron to the host's conduction band, or 7.7×10²⁰ cm⁻³.", "undoped_gap_eV": 2.371, "gap_change_eV": -0.082, "conduction_edge": {"shift_eV": -0.135, "weight_kept_percent": 88, "on_the_dopant_percent": 4.9}, "valence_edge": {"shift_eV": -0.053, "weight_kept_percent": 98, "on_the_dopant_percent": 0.3}, "next_valleys": [{"band": "conduction", "at": "L", "from_the_edge_when_undoped_eV": 0.232, "change_eV": 0.073}, {"band": "conduction", "at": "Γ", "from_the_edge_when_undoped_eV": 0.797, "change_eV": 0.083}], "free_electrons": {"with_the_dopant": {"fermi_level_above_the_conduction_edge_eV": 0.216, "fermi_level_above_the_valence_edge_eV": 2.505, "optical_mass_in_electron_masses": 0.423, "unscreened_plasma_energy_eV": 1.59}, "undoped_in_a_uniform_background": {"gap_change_eV": -0.023, "fermi_level_above_the_conduction_edge_eV": 0.225, "optical_mass_in_electron_masses": 0.4, "unscreened_plasma_energy_eV": 1.63}, "undoped_with_rigid_bands": {"fermi_level_above_the_conduction_edge_eV": 0.22, "optical_mass_in_electron_masses": 0.399, "unscreened_plasma_energy_eV": 1.63, "states_at_the_fermi_level_per_eV_cm3": 6.2e+21}}, "band_at_the_fermi_surface": {"slope_over_the_undoped_band's": 0.94, "at_each_pair_of_k_points": [1.08, 0.88, 0.92, 0.95], "with_only_the_seven_nearest_put_down_to_the_array": 0.94, "with_the_array's_own_slowing": 0.87, "weight_kept_percent": 79, "on_the_dopant_percent": 5.0, "mostly_in_its_shell": "p", "on_the_replaced_atom_when_undoped_percent": 1.9}}, "LAK, a meta-GGA made for gaps and bonding": {"k_mesh": "6×6×6, shifted off Γ", "spin": "It was run without spin.", "outcome": "Each dopant gives 1 free electron to the host's conduction band, or 7.7×10²⁰ cm⁻³.", "undoped_gap_eV": 2.245, "gap_change_eV": -0.058, "conduction_edge": {"shift_eV": -0.115, "weight_kept_percent": 88, "on_the_dopant_percent": 5.3}, "valence_edge": {"shift_eV": -0.057, "weight_kept_percent": 98, "on_the_dopant_percent": 0.3}, "next_valleys": [{"band": "conduction", "at": "L", "from_the_edge_when_undoped_eV": 0.23, "change_eV": 0.04}, {"band": "conduction", "at": "Γ", "from_the_edge_when_undoped_eV": 0.665, "change_eV": 0.076}], "free_electrons": {"with_the_dopant": {"fermi_level_above_the_conduction_edge_eV": 0.202, "fermi_level_above_the_valence_edge_eV": 2.389, "optical_mass_in_electron_masses": 0.468, "unscreened_plasma_energy_eV": 1.51}, "undoped_in_a_uniform_background": {"gap_change_eV": 0.0, "fermi_level_above_the_conduction_edge_eV": 0.211, "optical_mass_in_electron_masses": 0.441, "unscreened_plasma_energy_eV": 1.55}, "undoped_with_rigid_bands": {"fermi_level_above_the_conduction_edge_eV": 0.212, "optical_mass_in_electron_masses": 0.44, "unscreened_plasma_energy_eV": 1.55, "states_at_the_fermi_level_per_eV_cm3": 5.9e+21}}, "band_at_the_fermi_surface": {"slope_over_the_undoped_band's": 0.94, "at_each_pair_of_k_points": [1.04, 0.89, 0.93, 0.95], "with_only_the_seven_nearest_put_down_to_the_array": 0.93, "with_the_array's_own_slowing": 0.86, "weight_kept_percent": 79, "on_the_dopant_percent": 5.7, "mostly_in_its_shell": "p", "on_the_replaced_atom_when_undoped_percent": 1.9}}, "agreement": "The methods agree on the number of free carriers. At the undoped lattice the gap narrows in HSE06, r²SCAN, TASK and LAK. Against the rigid bands', the optical mass changes by no more than 8% in HSE06, r²SCAN, TASK and LAK."}, "run_times": ["PBEsol relaxation of a doped cell in VASP, 6 runs (64 atoms): 247 to 332 s each on 8 vCPUs (AMD EPYC).", "r²SCAN relaxation of a doped cell in VASP, 2 runs (64 atoms): 911 to 4,744 s each on 32 vCPUs (AMD EPYC, Intel Xeon).", "r²SCAN bands of the doped cell in VASP (64 atoms): 935 s on 32 vCPUs (Intel Xeon).", "r²SCAN stress of the doped cell in VASP (64 atoms): 1,122 s on 32 vCPUs (AMD EPYC).", "r²SCAN stress of the undoped cell in VASP (64 atoms): 1,033 s on 32 vCPUs (Intel Xeon).", "r²SCAN bands of the undoped cell in VASP (64 atoms): 984 s on 32 vCPUs (AMD EPYC).", "r²SCAN bands of the undoped cell with carriers in a uniform background in VASP (64 atoms): 1,163 s on 32 vCPUs (AMD EPYC).", "TASK bands of the doped cell in VASP (64 atoms): 2,372 s on 32 vCPUs (AMD EPYC).", "TASK bands of the undoped cell in VASP (64 atoms): 3,994 s on 32 vCPUs (AMD EPYC).", "TASK bands of the undoped cell with carriers in a uniform background in VASP (64 atoms): 3,231 s on 32 vCPUs (AMD EPYC).", "LAK bands of the doped cell in VASP (64 atoms): 926 s on 32 vCPUs (AMD EPYC).", "LAK bands of the undoped cell in VASP (64 atoms): 972 s on 32 vCPUs (AMD EPYC).", "LAK bands of the undoped cell with carriers in a uniform background in VASP (64 atoms): 1,326 s on 32 vCPUs (Intel Xeon).", "HSE06 bands of the doped cell in VASP (64 atoms): 6,582 s on 32 vCPUs (Intel Xeon).", "HSE06 bands of the undoped cell in VASP (64 atoms): 5,835 s on 32 vCPUs (AMD EPYC).", "HSE06 bands of the undoped cell with carriers in a uniform background in VASP (64 atoms): 5,178 s on 32 vCPUs (AMD EPYC)."]}